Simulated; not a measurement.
{"formula": "C17H10F4N2", "space_group": "P-1", "property": "spin–orbit splittings at the band edges", "method": {"name": "r²SCAN with spin–orbit coupling", "program": "dft", "known_error": "In our tests on 11 semiconductors with no atom heavier than tellurium, r²SCAN's split-off energies were typically 5% under the measured ones (in Carrier and Wei, arXiv:cond-mat/0403409), while its gaps are usually too narrow, and its spin splittings have had only one test against measurement (Sakano et al., arXiv:1205.3005)."}, "notes": ["The bands, and so the gap, were made self-consistent with spin–orbit coupling, with no atom moved.", "The crystal has an inversion, which with time reversal keeps every level twofold, so no band's spins are split.", "Coordinates of k are in the reciprocal axes of the conventional cell.", "The remaining notes are on the crystal's structure and ground state.", "In a crystal of molecules, the gap in r²SCAN+rVV10 was typically 35 to 45% narrower than by G₀W₀ in our tests."], "structure": {"cell": {"a": 8.512, "b": 8.723, "c": 8.984, "alpha": 89.19, "beta": 89.87, "gamma": 111.05}, "sites": [["C", "2i", 0.009, 0.4585, 0.227], ["C", "2i", 0.1049, 0.7871, 0.9343], ["C", "2i", 0.1088, 0.6721, 0.3884], ["C", "2i", 0.1143, 0.6439, 0.8721], ["C", "2i", 0.1401, 0.8058, 0.4822], ["C", "2i", 0.1609, 0.3729, 0.7563], ["C", "2i", 0.1604, 0.4562, 0.2774], ["C", "2i", 0.1879, 0.2201, 0.7033], ["C", "2i", 0.2235, 0.5885, 0.3783], ["C", "2i", 0.2315, 0.8764, 0.0282], ["C", "2i", 0.2491, 0.3443, 0.2336], ["C", "2i", 0.2539, 0.5985, 0.9069], ["C", "2i", 0.2884, 0.8561, 0.5625], ["C", "2i", 0.3729, 0.6433, 0.4599], ["C", "2i", 0.3665, 0.831, 0.0678], ["C", "2i", 0.3774, 0.6913, 0.0054], ["C", "2i", 0.4047, 0.7768, 0.5512], ["H", "2i", 0.0042, 0.8308, 0.9088], ["H", "2i", 0.0541, 0.8699, 0.4962], ["H", "2i", 0.1868, 0.2191, 0.2769], ["H", "2i", 0.2575, 0.337, 0.1127], ["H", "2i", 0.3146, 0.9594, 0.6359], ["H", "2i", 0.3777, 0.3892, 0.2754], ["H", "2i", 0.4631, 0.5828, 0.4486], ["H", "2i", 0.459, 0.9048, 0.1453], ["H", "2i", 0.4801, 0.6502, 0.0327], ["H", "2i", 0.4797, 0.1783, 0.3856], ["N", "2i", 0.0238, 0.4073, 0.708], ["N", "2i", 0.2704, 0.4594, 0.8492], ["F", "2i", 0.0523, 0.0833, 0.7303], ["F", "2i", 0.22, 0.2269, 0.5556], ["F", "2i", 0.2253, 0.017, 0.0836], ["F", "2i", 0.3175, 0.1997, 0.7718]], "relaxed_in": "r²SCAN+rVV10", "starting_structure": "a measured one from the Crystallography Open Database"}, "values": {"r²SCAN_gap_without_the_coupling_eV": 2.26, "r²SCAN_gap_with_the_coupling_eV": 2.26, "valence_top_at": "zone-boundary point k = (0, 0.5, 0)", "conduction_bottom_at": "zone-boundary point k = (0, 0.5, 0)", "valence_spin_splitting_meV": 0, "valence_spin_splitting_coefficient_α_eV_Å": 0, "conduction_spin_splitting_meV": 0, "conduction_spin_splitting_coefficient_α_eV_Å": 0}, "ground_state": {"method": "r²SCAN+rVV10", "program": "dft", "energy_above_hull_meV_per_atom": 308, "magnetic_order": "none"}, "notes_on_the_results": {"notes": ["Without the coupling, neither edge is a threefold level that lies clear of the other bands, so no split-off energy is given.", "The remaining notes are on the crystal's structure and ground state.", "Its volume ends 7% smaller than in the measured structure from which it began. The calculation leaves out thermal and zero-point expansion."]}, "run_times": {"this_property": ["r²SCAN single point, 2 runs (66 atoms): 17 s (3×3×3 k-mesh) and 70 s (72 k-points) on 16 vCPUs (Intel Xeon).", "r²SCAN single point with band energies, 3 runs (66 atoms, 3×3×3 k-mesh): from 32 s (bands at 30 k-points) to 52 s (bands at 106 k-points) on 16 vCPUs (Intel Xeon), summing to 2.0 min.", "r²SCAN+SOC single point with band energies (66 atoms, 3×3×3 k-mesh, with a search for the band edges over many further k-points): 24 s on 16 vCPUs (AMD EPYC).", "Together these used 62 vCPU-minutes."]}}